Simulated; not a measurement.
{"formula": "CuOsF6", "space_group": "P-31c", "property": "magnetic ground state among collinear orders", "method": {"name": "r²SCAN+U (U = 3 eV on Cu)", "program": "dft", "known_error": "It can choose the wrong order, or give one to a crystal that really has none, and on three antiferromagnets of divalent Cu in our tests, r²SCAN with a U made the strongest coupling 1.3 to 1.9 times the measured one. Its competing phases and elements may have used any of our builds. Put on one zero, their energies agreed within 0.13 meV per atom in nine of ten, but about one magnetic run in fifty ended in another state."}, "notes": ["The moments are spins alone, and a site's is that within a sphere whose radius is about 0.4 of its atom's shortest bond. That holds only a third to three quarters of a 4d or 5d ion's spin.", "The values with spin–orbit coupling rest on a further run, with no atom moved and the spins started along c. All the others leave it out.", "The ground state's two gaps alone don't show whether spin–orbit coupling has inverted the bands.", "With spin–orbit coupling a gap in r²SCAN+U is usually too narrow, unless the bands are inverted, so it needn't be nearer the real one than the gap without.", "The magnetic orders were compared without spin–orbit coupling, which is strong on Os, and can change which is lowest."], "caution": "Some of these results are doubtful; see the notes after them.", "values": {"magnetic_order": "ferromagnetic", "kind_of_order_is_decided_in_this_method": true, "net_moment_μB_per_formula_unit": 3.0, "magnetisation_T": 0.34, "site_moments_μB": {"Cu": 0.22, "Os": 1.33, "F": 0.11}, "with_spin_orbit": {"sizes_of_spin_moments_μB": {"Cu": 0.23, "Os": 1.27}, "net_spin_moment_μB_per_formula_unit": 2.9}, "without_it_on_the_same_k_points": {"sizes_of_spin_moments_μB": {"Cu": 0.22, "Os": 1.33}, "net_spin_moment_μB_per_formula_unit": 3.0}, "list_of_orders": [{"order": "parallel spins", "energy_meV_per_magnetic_atom": 0}, {"order": "spins opposed in none of the Os–Os pairs at 4.79 Å and 1/3 at 5.00 Å", "energy_meV_per_magnetic_atom": 6.3}, {"order": "spins opposed in half of the Os–Os pairs at 4.79 Å and none at 5.00 Å", "energy_meV_per_magnetic_atom": 9.8}, {"order": "spins opposed in none of the Os–Os pairs at 4.79 Å and 2/3 at 5.00 Å", "energy_meV_per_magnetic_atom": 12.3}, {"order": "spins opposed in all of the Os–Os pairs at 4.79 Å and 2/3 at 5.00 Å", "energy_meV_per_magnetic_atom": 13.2}]}, "structure": {"cell": {"a": 4.999, "c": 9.574}, "sites": [["Cu", "2c", "1/3", "2/3", 0.25], ["Os", "2b", 0, 0, 0], ["F", "12i", 0.0054, 0.3117, 0.1164]], "relaxed_in": "r²SCAN+U (U = 3 eV on Cu)", "starting_structure": "a calculated one from the Alexandria database"}, "ground_state": {"method": "r²SCAN+U", "program": "dft", "energy_above_hull_meV_per_atom": 29}, "notes_on_the_results": {"notes": ["By their coarse meshes of k-points, the list's energies can be several meV off.", "Another structure of this formula, one from Alexandria in space group P-1, lies 5 meV per atom below the crystal.", "This is the lowest state found from nine collinear starts. The list's distances and energies, per Os, are from rougher runs with fewer k-points, on the structure relaxed from parallel spins. With the two compared states relaxed and with the full k-points, the best other state of short period (spins opposed in none of the pairs at 4.79 Å and 2/3 at 5.00 Å) lies 10.8 meV per Os higher. An order that turns over less often, as with two layers up and two down, or unevenly, as with one spin in four, lies closer to parallel spins, at +6.4 meV per Os with the full k-points, but isn't counted as the best other state. At least one more order whose period is longer than the shortest in its direction lies closer too, and isn't counted either. The list leaves out further states, from +12.8 up.", "The electrons with a U may settle in several states, and this is the lowest that a search found in this cell.", "The crystal has moments on Os, which has no U, and in our tests on such compounds the gap in r²SCAN+U was typically a third of HSE06's."]}}